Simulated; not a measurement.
{"formula": "Sr6Cr9O2S22", "space_group": "R-3", "property": "lattice thermal conductivity", "of": {"temperature_K": 600}, "method": {"name": "the phonons' Boltzmann equation with three-phonon, four-phonon and isotope scattering but none by electrons or spins, and wave-like tunnelling between branches, on forces from r²SCAN", "program": "The DFT code, phono3py 4.13 and FourPhonon 1.3, with our own scripts for the force constants", "known_error": "In our test on six metals, against the lattice's part in published calculations that have the electrons' scattering, three came within 15% and three were about 2 to 4 times too high, and four carbides and nitrides that we checked for their high values were 4 to 9 times too high."}, "notes": ["The crystal is taken as perfectly ordered, and any mixing of its elements on one kind of site, as in a solid solution, would usually lower the conductivity, and greatly if their masses differ widely.", "The conductivity is a mean over directions, for the perfect lattice as it is at 0 K, whether or not that survives to this temperature.", "The force constants were fitted to the forces in 46 randomly displaced supercells, without the long-range forces of Born charges, which need a gap.", "The forces are those of the ferromagnetic state that was calculated, at 0 K. Heat that the spins carry is left out, and so is their scattering of phonons. That scattering would lower the lattice's part, above all where the spins are disordered.", "In r²SCAN the crystal has no gap, or one of under 0.1 eV. Heat that electrons carry, which is most of a good metal's, is left out, and so is their scattering of phonons. In our test, InAs, InSb and black phosphorus, whose calculated gaps are under 0.1 eV, came within 13% of their measured conductivities. Cu, TiC and θ-TaN came within 15% of the lattice's part in published calculations that have that scattering, but W was 4 times as high. Al was about 2 to 3.5 times as high as published even without it. TiN, HfN, TaC and NbC, which were checked for their high values, were 4 to 9 times as high as published lattice parts.", "The strongest bonds set the cubic forces' share, which says little of a loosely held atom.", "The carriers' medians are weighted by the heat that each mode carries, and that of the free path needn't be the product of the other two. These medians follow whichever modes still carry the heat, so more scattering can raise them.", "Branches are counted from the lowest at each wavevector.", "The phonons' mesh has 225 wavevectors, and a listed mode's share of the heat is that of all its equivalent wavevectors together. The modes nearest Γ also stand for the longer waves that the mesh misses, so their shares, and those of the lowest frequencies, depend on the mesh. The four-phonon rates are sampled at random, so the lifetime and share of a mode that is scattered mostly that way can be far off.", "Tunnelling between branches is in the conductivity, and is left out of the shares of the heat and of the medians.", "An element's sites are numbered in the order in which the structure lists them.", "The heat capacity and the diffusivity too are the vibrations' alone.", "The supercells' electrons are smeared by 0.2 eV, which weakens any anomaly that comes from the Fermi surface.", "Wavevectors q are in the reciprocal axes of the conventional cell.", "The remaining notes are on the crystal's structure and ground state.", "Without a U, r²SCAN can turn an insulating sulfide or selenide with moments into a metal, as r²SCAN did GaV₄S₈ in our tests, though most such metals had no gap in HSE06 either.", "r²SCAN can give a metal moments that are too large, or that the real one lacks, and can choose the wrong order."], "caution": "Some of these results are doubtful; see the notes after them.", "values": {"conductivity_W_per_m_K": 0.67, "conductivity_by_axis_W_per_m_K": {"a": 0.73, "b": 0.73, "c": 0.55}, "isotopically_pure_conductivity_W_per_m_K": 0.67, "conductivity_in_100_nm_grains_W_per_m_K": 0.63, "conductivity_by_axis_within_one_100_nm_grain_W_per_m_K": {"a": 0.71, "b": 0.71, "c": 0.48}, "frequency_below_which_heat_is_carried_in_100_nm_grains_cm-1": {"50%": 38, "90%": 125}, "percent_of_heat_by_the_lowest_three_branches_in_100_nm_grains": 51, "lattice_thermal_diffusivity_mm2_per_s": 0.35, "isochoric_heat_capacity_MJ_per_m3_K": 1.94, "heat_carriers": {"median_free_path_nm": 5.9, "median_speed_km_per_s": 2.0, "median_lifetime_ps": 2.5, "percent_of_heat_capacity_that_carries_half_the_heat": 0.68}, "frequency_below_which_heat_is_carried_cm-1": {"50%": 36, "90%": 117}, "percent_of_heat_by_frequency_cm-1": {"0 to 20": 24, "20 to 40": 33, "40 to 60": 16, "60 to 80": 8, "80 to 100": 4, "100 to 120": 5, "120 to 140": 2, "140 to 160": 1, "160 to 180": 1, "180 to 200": 0, "over 200": 5}, "percent_of_heat_by_branch": {"1": 21, "2": 19, "3": 16, "4": 7, "5": 10, "6": 1, "7 to 117": 27}, "modes_that_carry_the_most_heat": [{"branch": 3, "at": "q = (0, 0, 1/3)", "equivalent_wavevectors": 2, "frequency_cm-1": 15, "speed_km_per_s": 4.6, "lifetime_ps": 42, "percent_of_heat": 7.8}, {"branch": 1, "at": "q = (1/5, 0, 1/3)", "equivalent_wavevectors": 6, "frequency_cm-1": 19, "speed_km_per_s": 2.7, "lifetime_ps": 8.6, "percent_of_heat": 5.0}, {"branch": 1, "at": "q = (0, 1/5, 1/3)", "equivalent_wavevectors": 6, "frequency_cm-1": 19, "speed_km_per_s": 2.6, "lifetime_ps": 9.5, "percent_of_heat": 4.9}, {"branch": 1, "at": "q = (1/5, 0, 0)", "equivalent_wavevectors": 6, "frequency_cm-1": 15, "speed_km_per_s": 1.8, "lifetime_ps": 11, "percent_of_heat": 3.1}, {"branch": 2, "at": "q = (0, 1/5, 2/3)", "equivalent_wavevectors": 6, "frequency_cm-1": 27, "speed_km_per_s": 2.4, "lifetime_ps": 6.7, "percent_of_heat": 2.3}, {"branch": 2, "at": "q = (1/5, 0, 2/3)", "equivalent_wavevectors": 6, "frequency_cm-1": 27, "speed_km_per_s": 2.5, "lifetime_ps": 6.1, "percent_of_heat": 2.2}, {"branch": 5, "at": "q = (0, 0, 2/3)", "equivalent_wavevectors": 2, "frequency_cm-1": 30, "speed_km_per_s": 4.4, "lifetime_ps": 9.0, "percent_of_heat": 1.9}, {"branch": 2, "at": "q = (1/5, 0, 0)", "equivalent_wavevectors": 6, "frequency_cm-1": 22, "speed_km_per_s": 2.0, "lifetime_ps": 4.8, "percent_of_heat": 1.7}], "heat_capacity_weighted_anharmonic_linewidth_percent_of_frequency": 6.2, "that_linewidth_without_four_phonon_scattering_percent": 4.1, "cubic_forces_at_classical_thermal_displacements_percent_of_harmonic": 27, "four_phonon_percent_of_heat_carrying_phonons_scattering": 19, "tunnelling_percent_of_conductivity": 50}, "structure": {"cell": {"a": 8.997, "c": 34.511}, "sites": [["Sr", "18f", 0.0285, 0.4011, 0.8887], ["Cr", "3a", 0, 0, 0], ["Cr", "6c", 0, 0, 0.1542], ["Cr", "18f", 0.0473, 0.8165, 0.6656], ["O", "6c", 0, 0, 0.2034], ["S", "6c", 0, 0, 0.3754], ["S", "6c", 0, 0, 0.4698], ["S", "18f", 0.0176, 0.2317, 0.1339], ["S", "18f", 0.0469, 0.8081, 0.2941], ["S", "18f", 0.0446, 0.8057, 0.0377]], "relaxed_in": "r²SCAN", "starting_structure": "a guess, made by putting other elements into another crystal's structure, and relaxing or resizing it with learned potentials"}, "ground_state": {"method": "r²SCAN", "program": "dft", "energy_above_hull_meV_per_atom": 53, "magnetic_order": "ferromagnetic", "kind_of_order_is_decided_in_this_method": false}, "notes_on_the_results": {"notes": ["The conductivity would be 13% higher without four-phonon scattering, and unchanged in the relaxation-time approximation.", "The grains' walls are taken to scatter every phonon. The conductivity in grains includes 0.34 W/(m K) of tunnelling, which was calculated again with the walls' scattering added to the modes' widths. The values by axis within one grain include tunnelling.", "Tunnelling isn't calculated again for the mean values without four-phonon scattering and with one isotope of each element, but is held at 0.33 W/(m K).", "By the fitted force constants, the lowest optical mode at Γ is 29 cm⁻¹, moving the atoms mostly perpendicular to c, with 40% of its kinetic energy on S (11% on S4 and 10% on S5), 34% on Sr and 25% on Cr (19% on Cr3); and the lowest mode of the waves that double the cell, at q = (0, 0, 3/2), is 20 cm⁻¹, moving the atoms mostly perpendicular to c, with 59% of its kinetic energy on Sr and 29% on S (19% on S3). Under 40 cm⁻¹ the fit can be off by tens of cm⁻¹, and can hide a weak instability. A mode can be low because its atoms are heavy, so these shares needn't show which atom is held most loosely.", "At 600 K its phonons are strongly damped. Heat then also shifts their frequencies, which is left out, and can change the value by a third or more.", "A separate calculation of its harmonic spectrum, by frozen waves, found no imaginary mode at its own wavevectors.", "The remaining notes are on the crystal's structure and ground state.", "The magnetic order is undecided, since the lowest states are too close to rank with confidence.", "The Cr ions lie on a symmetry axis and, by a rough count from the net moment, may have their d level partly filled. Uniform strains that split it led to no clearly lower state, but no run started from a Jahn–Teller distortion that alternates from ion to ion. So r²SCAN could have missed a gap that needs such a distortion, or an order of the orbitals or charges.", "The ground state's Fermi level lies about 0.3 eV below a gap of about 1.0 eV, with 5 holes between them for every 39 atoms."]}, "run_times": {"this_property": ["Drawing of randomly displaced supercells: 3 s on 4 vCPUs (AMD EPYC).", "r²SCAN single point, 50 runs (spin-polarised): from 2.1 min (117 atoms, 2×2×2 k-mesh) to 8.3 min (195 atoms, 2×2×2 k-mesh) on 16 vCPUs (AMD EPYC), summing to 4.1 h.", "r²SCAN single point, 2 runs (195 atoms, 18 k-points, spin-polarised): 8.4 min each on 32 vCPUs (AMD EPYC).", "phono3py and FourPhonon, phonon Boltzmann transport with three-phonon scattering and randomly sampled four-phonon processes, after a fit of force constants to given forces (39 atoms, 225 three-phonon q-points): 24 min on 16 vCPUs (AMD EPYC).", "Together these used 81 vCPU-hours."]}}